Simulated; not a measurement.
{"formula": "Mn5Pd6In", "space_group": "P2/m", "property": "plasma frequency and Fermi velocity", "method": {"name": "r²SCAN", "program": "The DFT code and BoltzTraP2 26.3.1", "known_error": "In our tests on 28 metals, its plasma frequencies missed the measured ones by 13% in the median and were mostly too high, most of all in the magnets Fe and FeSn, at 1.7 and 2.6 times the measured."}, "notes": ["BoltzTraP2 interpolated the bands from 3252 irreducible k-points. The sums over the Fermi surface are at 300 K, without spin–orbit coupling. The plasma frequency is Drude's, unscreened. All electrons are taken to have one mean free path λ, which isn't calculated. Correlations that make electrons heavier are left out.", "These are the figures of the magnetic order that is given, and can change much with that order.", "The remaining notes are on the crystal's structure and ground state.", "r²SCAN can give a metal moments that are too large, or that the real one lacks, and can choose the wrong order.", "r²SCAN's large moments on Mn made several metals' volumes over 5% too large in our tests."], "structure": {"cell": {"a": 4.635, "b": 5.82, "c": 6.843, "beta": 97.2}, "sites": [["Mn", "1a", 0, 0, 0], ["Mn", "2m", 0.3373, 0, 0.6658], ["Mn", "2n", 0.3406, 0.5, 0.661], ["Pd", "2j", 0.5, 0.2435, 0], ["Pd", "4o", 0.1643, 0.2461, 0.3376], ["In", "1b", 0, 0.5, 0]], "relaxed_in": "r²SCAN", "starting_structure": "a calculated one from the Alexandria database"}, "values": {"plasma_frequency_eV": 2.46, "rms_fermi_velocity_1e5_m_per_s": 2.78, "resistivity_times_mean_free_path_1e-16_ohm_m2": 25.7, "lowest_plasma_frequency_eV": 2.28, "highest_plasma_frequency_eV": 2.56, "resistivity_times_mean_free_path_along_best_axis_1e-16_ohm_m2": 23.8, "resistivity_times_mean_free_path_along_worst_axis_1e-16_ohm_m2": 28.3}, "ground_state": {"method": "r²SCAN", "program": "dft", "energy_above_hull_meV_per_atom": 32, "magnetic_order": "antiferromagnetic"}, "notes_on_the_results": {"notes": ["The plasma frequency is 2.56 eV along b, 2.55 at 6° from [101] and 2.28 at 16° from [10−1], with a root mean square of 2.46. On their own k-mesh, these sums have 0.46 states per eV and atom at the Fermi level.", "The resistivity times λ is 23.8 × 10⁻¹⁶ Ω m² at 11° from [101], 25.3 along b and 28.3 at 11° from [10−1], with a harmonic mean of 25.7."]}, "run_times": {"this_property": ["r²SCAN single point with band energies, 33 runs (24 atoms, 240 k-points, spin-polarised): from 95 s (bands at 194 k-points) to 5.9 min (bands at 160 k-points) on 16 vCPUs, summing to 2.0 h.", "BoltzTraP2, band interpolation and Boltzmann transport, 4 runs (24 atoms, 20 bands): from 3 s (66 irreducible k-points) to 9 s (1,164 irreducible k-points) on 4 vCPUs (AMD EPYC), summing to 20 s.", "BoltzTraP2, band interpolation and Boltzmann transport (24 atoms, 20 bands, 3,252 irreducible k-points): 28 s on 32 vCPUs (AMD EPYC).", "Together these used 32 vCPU-hours."]}}